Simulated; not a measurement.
{"material": "amorphous Si₇₀K₃₀ oxide", "nominal_atomic_percent": {"K": 11.76, "O": 60.78, "Si": 27.45}, "how_its_cells_were_made": "The learned potential PET-MAD-S 1.6 cooled 6 melts of about 102 atoms (starting temperature 3500 to 4400 K) at 77 to 96 K/ps, with its pressure corrected to DFT's, to 45% of their starting temperature, and then to 300 K in a few ps. VASP, in r²SCAN+rVV10 without spin, then relaxed each glass's atoms and volume at 0 K. Springs kept the hot anions from pairing. So fast a quench leaves more disorder than a real glass has, and the composition may really crystallise or unmix.", "cell": "Number 6 of 6. One cell's values scatter about the glass's.", "atoms_in_the_cell": {"K": 12, "O": 62, "Si": 28}, "structure": {"method": "A learned potential's quench, last relaxed in r²SCAN+rVV10 by our DFT code.", "cubic_cell_side_angstrom": 11.875, "positions_angstrom": {"K": [[9.23, 2.88, 4.0], [8.26, 4.19, 0.45], [7.97, 0.94, 7.85], [3.35, 7.26, 11.18], [5.07, 10.53, 1.48], [1.91, 11.44, 11.79], [7.82, 7.4, 11.12], [11.27, 5.43, 5.7], [1.51, 9.14, 7.93], [9.38, 9.39, 1.64], [8.12, 4.66, 7.87], [6.48, 5.84, 2.91]], "O": [[1.15, 8.64, 5.1], [2.47, 0.89, 6.6], [5.07, 10.56, 4.4], [2.97, 3.17, 8.63], [10.43, 9.31, 8.36], [10.79, 9.94, 4.69], [4.92, 5.67, 5.6], [3.51, 3.53, 5.17], [7.06, 3.08, 2.46], [6.12, 3.37, 4.87], [2.39, 6.36, 5.28], [0.85, 9.92, 2.78], [4.5, 2.19, 3.14], [9.87, 3.11, 6.54], [10.38, 7.65, 3.6], [1.39, 2.63, 0.58], [7.88, 2.97, 9.76], [1.3, 5.24, 0.79], [3.36, 5.6, 7.72], [2.01, 1.68, 4.1], [5.79, 5.69, 0.17], [7.22, 11.08, 5.84], [5.98, 8.73, 5.79], [11.27, 1.55, 10.96], [2.77, 9.19, 1.03], [4.26, 11.74, 11.16], [5.92, 3.04, 11.55], [0.22, 8.35, 0.9], [1.0, 8.07, 10.19], [1.15, 11.25, 4.98], [10.41, 8.94, 10.97], [9.07, 6.95, 8.61], [6.58, 0.92, 3.99], [11.84, 1.49, 5.8], [7.4, 10.02, 0.09], [3.66, 8.5, 4.23], [3.6, 4.14, 0.24], [11.09, 6.43, 11.49], [8.11, 9.09, 7.29], [11.54, 11.09, 9.83], [2.51, 3.82, 2.67], [5.07, 0.67, 6.17], [3.86, 7.99, 6.66], [6.3, 10.93, 9.62], [10.98, 5.56, 2.23], [8.91, 10.9, 9.93], [0.49, 3.23, 7.59], [3.96, 11.69, 8.51], [10.16, 7.83, 6.26], [0.82, 3.64, 10.12], [10.98, 3.91, 0.24], [5.64, 1.53, 9.44], [10.72, 1.24, 8.25], [1.25, 1.25, 9.2], [4.74, 4.73, 9.82], [5.16, 3.75, 7.33], [8.36, 8.99, 4.68], [7.39, 0.78, 11.24], [9.08, 5.4, 4.07], [8.66, 6.78, 1.73], [1.75, 7.43, 2.84], [3.57, 10.36, 6.36]], "Si": [[7.4, 9.46, 5.91], [3.66, 6.44, 6.35], [0.15, 2.91, 11.42], [6.77, 2.13, 10.48], [10.26, 10.04, 9.78], [1.5, 8.72, 1.82], [6.1, 2.42, 3.48], [7.47, 11.07, 10.79], [1.44, 2.85, 8.84], [4.97, 0.05, 9.78], [3.79, 11.86, 6.93], [2.26, 3.95, 1.08], [3.14, 2.8, 3.76], [5.95, 11.74, 5.04], [2.26, 7.69, 4.34], [11.54, 5.38, 0.75], [0.5, 9.95, 4.35], [4.44, 9.24, 5.49], [11.11, 2.31, 7.02], [4.95, 4.04, 5.73], [9.41, 8.17, 7.71], [11.6, 0.79, 9.54], [9.92, 8.56, 4.83], [5.08, 4.42, 11.44], [9.63, 6.31, 2.89], [1.41, 0.9, 5.38], [11.72, 7.94, 11.24], [4.09, 4.31, 8.43]]}}, "density": {"method": "The volume that VASP's r²SCAN+rVV10 gave after the learned potential's quench.", "known_error": "It was 4% from the measured density (root mean square) in 45 oxide glasses and dense films.", "g_per_cm3": 2.23}, "thermal_conductivity": {"method": "Calculated by the harmonic theory of Allen and Feldman, in r²SCAN+rVV10 without spin, by our plane-wave PAW DFT code. That relaxed the cell's atoms again at its volume, to 0.003 eV/Å, and found its force constants by perturbation theory, at 500 eV and Γ. They were interpolated to 4×4×4 wavevectors, with the long-ranged forces of the Born charges. A mode's diffusivity sums its couplings to the others by the heat flux, and we gave that sum's delta function a Gaussian's standard deviation of 1.3 meV, which is four spacings of the lower half of the modes. The modes have Bose–Einstein statistics, and the structure is frozen at every temperature. Anharmonicity, the long free paths of sound waves, any electrons' heat and a film's interfaces are left out.", "known_error": "It usually reads low, and it failed its check on films. For about 55 bulk oxide glasses at room temperature, it gave a median 0.8 of the measured value, and 0.65 to 1.1 for eight in ten. About a quarter of those were measured as diffusivities, which we multiplied by our own heat capacities. For 19 oxide and nitride films the median was 0.8 too, but that range was 0.5 to 1.6, and it predicted the changes between one laboratory's films no better than assuming none. In–Zn and In–Ga–Zn oxides read 0.45 to 0.75, and no oxide of Hf or Zr could be checked. Other temperatures are nearly unchecked, and the cold values can be much lower still, as Si₃N₄'s was at 100 K.", "at_300_k_w_per_m_k": 0.619, "along_x_y_and_z_at_300_k_w_per_m_k": [0.553, 0.656, 0.648], "by_temperature_w_per_m_k": {"100 K": 0.348, "150 K": 0.451, "200 K": 0.524, "250 K": 0.578, "300 K": 0.619, "400 K": 0.678, "500 K": 0.716, "600 K": 0.741}}, "dielectric_response": {"method": "Perturbation theory in r²SCAN+rVV10 by our DFT code, on a shifted 2×2×2 mesh, with the ions' part from the harmonic modes at Γ. One soft mode can dominate that part in a cell.", "known_error": "These weren't themselves checked against measurements. In 356 oxide cells both constants were a median 2% above those of a method in VASP, whose static constant erred by about 25% against measured oxides. That one was 1.6 to 1.8 times too high for five of nine films with much La or Zr, and only 0.4 to 0.6 of the four highest measured constants, those of Nb₂O₅, SrTa₂O₆, LaLuO₃ and a bismuth borate.", "electronic_dielectric_constant": 2.14, "static_dielectric_constant": 5.61, "mean_born_charges_e": {"K": 1.16, "O": -1.59, "Si": 3.01}}, "run_times": ["r²SCAN+rVV10 relaxation, perturbation theory with a field and Allen–Feldman sums in our DFT code (102 atoms): 571 s on 16 vCPUs (AMD EPYC)."]}